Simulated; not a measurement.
{"formula": "UTeO5", "space_group": "Pbcm", "property": "lattice thermal conductivity", "of": {"temperature_K": 600}, "method": {"name": "the phonons' Boltzmann equation by relaxation times, with three-phonon and isotope scattering, and wave-like tunnelling between branches, on forces from r²SCAN+rVV10", "program": "The DFT code and phono3py 4.13, with our own scripts for the force constants", "known_error": "In our tests near 300 K, some in PBEsol, crystals that were too anharmonic for this method or had imaginary modes came out at 0.3 to 4 times the measured value."}, "notes": ["An element's sites are numbered in the order in which the structure lists them.", "The vibrations are calculated without spin–orbit coupling, which can shift them with such heavy atoms.", "The remaining notes are on the crystal's structure and ground state.", "Where empty 5f levels set the gap, that in r²SCAN+rVV10 can be far narrower than a hybrid functional's, and we haven't tested it against measurement.", "With spin–orbit coupling a gap in r²SCAN+rVV10 is usually too narrow, so it needn't be nearer the real one than the gap without."], "caution": "Some of these results are doubtful; see the notes after them.", "structure": {"cell": {"a": 5.258, "b": 10.119, "c": 7.801}, "sites": [["U", "4d", 0.03, 0.0132, 0.25], ["Te", "4c", 0.3775, 0.25, 0], ["O", "4d", 0.2485, 0.6142, 0.25], ["O", "4d", 0.2663, 0.216, 0.25], ["O", "4d", 0.3136, 0.9124, 0.25], ["O", "8e", 0.1532, 0.1026, 0.5212]], "relaxed_in": "r²SCAN+rVV10", "starting_structure": "a measured one from the Crystallography Open Database"}, "values": {"conductivity_W_per_m_K": null}, "ground_state": {"method": "r²SCAN+rVV10", "program": "dft", "energy_above_hull_meV_per_atom": 0, "magnetic_order": "none"}, "notes_on_the_results": {"notes": ["The conductivity isn't settled, since the fitted force constants give imaginary phonons, among them one of 20i cm⁻¹ at Γ, with 99% of its kinetic energy on O (46% on O4 and 29% on O1), so the crystal may be unstable at 0 K in this method, though the error from the fit or the k-points can be as large in a soft mode.", "With the imaginary modes simply left out, phono3py gives 1.7 W/(m K) at 600 K, as a mean over directions, with principal values from 0.75 to 2.9. That is by relaxation times and tunnelling, and without four-phonon scattering. It may be far off, and counts as no value. In our test in DFT, five real crystals with modes of up to 110i cm⁻¹ came out at 0.3 to 1.9 times their measured conductivities.", "Its harmonic spectrum, by frozen waves, leaves it unsettled whether any mode is imaginary. The lowest came out at 12i cm⁻¹ at Γ."]}, "run_times": {"this_property": ["Drawing of randomly displaced supercells: 2 s on 4 vCPUs (AMD EPYC).", "r²SCAN+rVV10 single point, 54 runs: from 10 s (84 atoms, 3 k-points) to 57 s (140 atoms, 6 k-points) on 16 vCPUs (AMD EPYC), summing to 21 min.", "r²SCAN DFPT permittivity and Born charges with their ground state (28 atoms, 54 k-points, 96-point k-mesh for the field's response in a reduced basis): 5.9 min on 16 vCPUs (AMD EPYC).", "phono3py, harmonic phonons, after a fit of force constants to given forces (28 atoms, 225 q-points): 89 s on 16 vCPUs (AMD EPYC).", "phono3py, phonon Boltzmann transport by relaxation times with three-phonon scattering, after a fit of force constants to given forces (28 atoms, 225 q-points): 3.8 min on 16 vCPUs (AMD EPYC).", "Together these used 8.6 vCPU-hours."]}}